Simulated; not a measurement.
{"formula": "BaPt2O6", "space_group": "P-31m", "property": "Bader charges", "method": {"name": "r²SCAN, with Bader's analysis of the density", "program": "our DFT code", "known_error": "In our tests on over 100 crystals, our DFT code's and VASP's mean charges of an element differed by 0.01 e in the median, and by about 0.3 e at most, in perchlorates, where our DFT code's match a calculation with all the electrons."}, "notes": ["A Bader charge is not an oxidation state: in a salt it's usually smaller, and in an alloy it also counts how the atoms share the space.", "Our own script averages the atoms' charges, and gives any maximum of the density on a bond between two like atoms of a non-metal or metalloid to those atoms.", "Electrons between the atoms, as in an electride, count as an atom's unless the density has a maximum there.", "The values leave out spin–orbit coupling.", "The remaining notes are on the crystal's structure and ground state.", "Without a U, r²SCAN can turn an insulating oxide or halide with moments into a metal.", "The magnetic orders were compared without spin–orbit coupling, which is strong on Pt, and can change which is lowest.", "r²SCAN can give a metal moments that are too large, or that the real one lacks, and can choose the wrong order."], "caution": "The crystal's structure or ground state is in some doubt; see the notes after the results.", "values": {"mean_charges_e": {"Ba": 1.71, "Pt": 1.82, "O": -0.89}, "mean_basin_volumes_Å3": {"Ba": 26.0, "Pt": 12.1, "O": 14.5}}, "structure": {"cell": {"a": 5.273, "c": 5.731}, "sites": [["Ba", "1a", 0, 0, 0], ["Pt", "2d", "1/3", "2/3", 0.5], ["O", "6k", 0.3779, 0, 0.3107]], "relaxed_in": "r²SCAN", "starting_structure": "a calculated one from the Open Quantum Materials Database"}, "ground_state": {"method": "r²SCAN", "program": "our DFT code", "energy_above_hull_meV_per_atom": 45, "magnetic_order": "antiferromagnetic"}, "notes_on_the_results": {"notes": ["The remaining notes are on the crystal's structure and ground state.", "The Pt ions lie on a symmetry axis and, by a rough count from the net moment, may have their d level partly filled, and no run started from a Jahn–Teller distortion that alternates from ion to ion. So r²SCAN could have missed a gap that needs such a distortion, or an order of the orbitals or charges.", "Spin–orbit coupling takes the ground state's density of states at the Fermi level from 0.08 to 0.40 per eV per atom."]}, "run_times": {"this_property": ["Our DFT code, r²SCAN single point with Bader charges (18 atoms, 384 k-points, spin-polarised): 23 s on 16 vCPUs (AMD EPYC)."]}}